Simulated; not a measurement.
{"formula": "Ta3FeN", "space_group": "Cmcm", "property": "magnetic moments under pressure", "method": {"name": "r²SCAN, from cells of slightly less and more volume with the shape and atoms relaxed, at 0 K", "program": "dft", "known_error": "In our tests of r²SCAN on three strongly magnetic metals, the net moment's fall with pressure was within 12% of the measured one in two of them, but three times too small in YFe₂, and in 29 crystals whose d ln m/d ln V was 1 or more, another meta-GGA found no magnetic order in half, and typically differed by a factor of two in the rest."}, "notes": ["The values leave out spin–orbit coupling.", "The remaining notes are on the crystal's structure and ground state.", "r²SCAN can give a metal moments that are too large, or that the real one lacks, and can choose the wrong order."], "structure": {"cell": {"a": 3.117, "b": 10.674, "c": 8.282}, "sites": [["Ta", "4c", 0, 0.0572, 0.25], ["Ta", "8f", 0, 0.3623, 0.0548], ["Fe", "4c", 0, 0.7445, 0.25], ["N", "4a", 0, 0, 0]], "relaxed_in": "r²SCAN", "starting_structure": "a calculated one from the Alexandria database"}, "values": {"log_moment_slope_with_log_volume": 2.83, "hydrostatic_bulk_modulus_GPa": 254}, "ground_state": {"method": "r²SCAN", "program": "dft", "energy_above_hull_meV_per_atom": 74, "magnetic_order": "antiferromagnetic"}, "notes_on_the_results": {"notes": ["With 2% less and more volume (steps of 0.02 in ln V), and the shape and atoms relaxed, in the same magnetic order, the pressure changes by +5.30 and −4.86 GPa, which is a bulk modulus of 254 GPa. Each 1% of volume changes a by 0.33%, b by 0.39% and c by 0.28%.", "The integral of the spin density's size, which is 0.45 μB per atom, changes by −5.65% when squeezed and by +5.66% when stretched, so d ln m/d ln V is 2.83."]}, "run_times": {"this_property": ["r²SCAN relaxation in a fixed cell, 8 runs (20 atoms, 320 k-points, spin-polarised): from 72 s (3 steps) to 1.8 min (4 steps) on 16 vCPUs, summing to 12 min."]}}